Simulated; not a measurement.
{"formula": "La7Y2", "space_group": "P-31m", "property": "magnetic ground state among collinear orders", "method": {"name": "r²SCAN", "program": "dft", "known_error": "On metals with no moment on V to Ni or in an f shell in our tests, it told rightly whether a magnet has a net moment or is an antiferromagnet in 4 of 7, gave moments to 7 of 18 that have no magnetic order, and made weak magnets' moments several times too large. Its competing phases and elements may have used any of our builds. Put on one zero, their energies agreed within 0.13 meV per atom in nine of ten, but about one magnetic run in fifty ended in another state."}, "notes": ["The moments are spins alone, and a site's is that within a sphere whose radius is about 0.4 of its atom's shortest bond.", "A label such as La1 counts that element's sites, in the structure's order.", "The polarisation is averaged over about 0.1 eV.", "r²SCAN can give a metal moments that are too large, or that the real one lacks, and can choose the wrong order."], "caution": "Some of these results are doubtful; see the notes after them.", "values": {"magnetic_order": "ferromagnetic", "kind_of_order_is_decided_in_this_method": true, "net_moment_μB_per_formula_unit": 2.53, "magnetisation_T": 0.087, "site_moments_μB": {"La1": 0.52, "Y": 0.56}, "spin_polarisation_at_fermi_level_percent": 9, "list_of_orders": [{"order": "parallel spins", "energy_meV_per_magnetic_atom": 0}, {"order": "spins opposed in 2/3 of the La1–Y pairs at 3.77 Å (0.2 μB on Y)", "energy_meV_per_magnetic_atom": 16.7}, {"order": "spins opposed in 2/3 of the La1–Y pairs at 3.77 Å (0.1 μB on La and 0.2 μB on Y)", "energy_meV_per_magnetic_atom": 23}]}, "structure": {"cell": {"a": 6.532, "c": 9.135}, "sites": [["La", "1a", 0, 0, 0], ["La", "6k", 0.3346, 0, 0.3325], ["Y", "2c", "1/3", "2/3", 0]], "relaxed_in": "r²SCAN", "starting_structure": "a calculated one from the Alexandria database"}, "ground_state": {"method": "r²SCAN", "program": "dft", "energy_above_hull_meV_per_atom": 17}, "notes_on_the_results": {"notes": ["By their coarse meshes of k-points, the list's energies can be several meV off.", "This is the lowest state found from 11 collinear starts. The list's distances and energies, per magnetic atom, are from rougher runs with fewer k-points, on the structure relaxed from parallel spins. With the two compared states relaxed and with the full k-points, the best other state lies 11.7 meV per magnetic atom higher. The list leaves out further states, from +31 up. The atoms that count as magnetic here are 1/7 of the La and all of the Y."]}}